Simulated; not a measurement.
{"formula": "C16H38N4O4", "space_group": "P-1", "property": "refractive index and optical absorption", "method": {"name": "r²SCAN+rVV10 by independent particles, moved to HSE06's gap, without excitons, local fields, phonons or spin–orbit coupling", "program": "dft", "known_error": "In our tests on three crystals of molecules or rare-gas atoms the refractive index was 6 to 9% too high, partly because their relaxed cells are denser than the measured ones."}, "notes": ["The onsets rest on HSE06's gap, which is too narrow in such crystals, and leave out excitons, which lower a real edge and so take back much of that error, or reverse it. In our two tests, that gap lay 0.3 and 0.4 eV above the measured edge of absorption.", "Coordinates of k are in the reciprocal axes of the conventional cell.", "The remaining notes are on the crystal's structure and ground state.", "In a crystal of molecules, the gap in r²SCAN+rVV10 was typically 35 to 45% narrower than by G₀W₀ in our tests."], "values": {"refractive_index_at_long_wavelengths": 1.59, "electronic_permittivity": 2.52, "refractive_index_at_589_nm": 1.6, "refractive_index_at_589_nm_by_polarisation": {"at 48° from c": 1.56, "at 33° from a": 1.62, "at 47° from c": 1.63}, "birefringence_at_long_wavelengths": 0.063, "birefringence_at_589_nm": 0.067, "abbe_number": 65, "onset_of_direct_absorption_at_1_per_μm_eV": 7.16, "onset_above_band_gap_eV": 0.02, "onset_of_direct_absorption_at_10_per_μm_eV": 7.4, "direct_absorption_at_589_nm_per_μm": 0, "efficiency_of_an_ideal_solar_cell_0.5_μm_thick_by_direct_absorption_percent": 0.0}, "structure": {"cell": {"a": 5.107, "b": 7.286, "c": 13.186, "alpha": 97.2, "beta": 98.46, "gamma": 104.23}, "sites": [["C", "2i", 0.0155, 0.2451, 0.429], ["C", "2i", 0.0522, 0.299, 0.0798], ["C", "2i", 0.1162, 0.4535, 0.0125], ["C", "2i", 0.2222, 0.0507, 0.1707], ["C", "2i", 0.2864, 0.2073, 0.1047], ["C", "2i", 0.3678, 0.2829, 0.7143], ["C", "2i", 0.3942, 0.8039, 0.2612], ["C", "2i", 0.4557, 0.9575, 0.1931], ["H", "2i", 0.0027, 0.36, 0.1527], ["H", "2i", 0.0343, 0.9406, 0.1313], ["H", "2i", 0.134, 0.8127, 0.9596], ["H", "2i", 0.1424, 0.5542, 0.637], ["H", "2i", 0.1638, 0.3906, 0.9396], ["H", "2i", 0.205, 0.4582, 0.3598], ["H", "2i", 0.1778, 0.1117, 0.2444], ["H", "2i", 0.2226, 0.9567, 0.507], ["H", "2i", 0.1783, 0.1695, 0.6808], ["H", "2i", 0.2102, 0.6895, 0.2228], ["H", "2i", 0.304, 0.5644, 0.0511], ["H", "2i", 0.3373, 0.1475, 0.0318], ["H", "2i", 0.3973, 0.8031, 0.5624], ["H", "2i", 0.3329, 0.3615, 0.7852], ["H", "2i", 0.3484, 0.8667, 0.3342], ["H", "2i", 0.375, 0.3407, 0.5739], ["H", "2i", 0.3562, 0.9316, 0.7688], ["H", "2i", 0.4723, 0.3183, 0.1451], ["H", "2i", 0.4996, 0.8946, 0.1195], ["O", "2i", 0.2312, 0.1919, 0.4548], ["O", "2i", 0.419, 0.4176, 0.6441], ["N", "2i", 0.0187, 0.3865, 0.3729], ["N", "2i", 0.2196, 0.8393, 0.5419]], "relaxed_in": "r²SCAN+rVV10", "starting_structure": "a measured one from the Crystallography Open Database"}, "ground_state": {"method": "r²SCAN+rVV10", "program": "dft", "energy_above_hull_meV_per_atom": 55, "magnetic_order": "none"}, "notes_on_the_results": {"notes": ["Every transition is moved up by 1.11 eV, which makes the least direct gap 7.16 eV, as in HSE06. The band gap in HSE06 is 7.14 eV, and without phonons nothing is absorbed between the two.", "The transition across r²SCAN+rVV10's least direct gap, at a point near k = (−0.02, 0.21, 0.25), is weak: its Kane energy 2|p|²/m is 0.87 eV, as a mean over polarisations. The first transition at that point whose mean Kane energy is 1 eV or more lies 0.64 eV higher.", "Some polarisation reaches 1 per μm at 7.16 eV, and at 7.59 eV all of them do, a spread of 0.43 eV. The first polarisation lies at 51° from c and the last at 48° from c, 82° apart.", "Up to 14 eV, the mean ε₂, smoothed by 0.1 eV, has a peak of 1.4 at 7.9 eV.", "The remaining notes are on the crystal's structure and ground state.", "Its volume ends 9% smaller than in the measured structure from which it began. The calculation leaves out thermal and zero-point expansion."]}, "run_times": {"this_property": ["HSE06 single point with band energies (62 atoms, 16 k-points, bands at 7 k-points): 26 s on 16 vCPUs (AMD EPYC).", "r²SCAN+rVV10 single point with independent-particle optics (62 atoms, 40 k-points, 20-point k-mesh for the optics, 208 bands, k·p interpolation between the k-points): 37 s on 16 vCPUs (AMD EPYC).", "r²SCAN+rVV10 single point with independent-particle optics (62 atoms, 40 k-points, 1 k-point for the optics, 97 empty bands): 23 s on 16 vCPUs (AMD EPYC).", "Together these used 23 vCPU-minutes."]}}